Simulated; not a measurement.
{"formula": "HfZrAuN", "space_group": "Cmcm", "property": "optical response and colour of a metal", "method": {"name": "r²SCAN", "program": "dft", "known_error": "In our tests on 21 metals, its reflectance near 633 nm missed the measured one by 4 percentage points in the median, but by 19 to 28 in copper, TiN and AuAl₂, and in an earlier test by 38 in VN."}, "notes": ["The spectrum is that of independent particles, without local fields or spin–orbit coupling. The free electrons' damping isn't calculated, but taken as 0.1 eV. The transitions between bands are smeared by 0.1 eV, and their lifetimes, which would smooth peaks and dips, are left out.", "A reflectance is a flat surface's at normal incidence, and the colour is that of its mirror reflection in daylight. They and ε are means over polarisations. The film is free-standing and has that mean ε, and the sunlight is AM1.5G. The sphere is far smaller than the wavelength, and a value for a range is a mean over photon energy.", "r²SCAN puts the filled d bands of Au too high, so any transitions from them begin too low, in a true metal by some tenths of an eV.", "The lowest plasmon is taken as the first energy at which ε₁ rises through zero with an ε₂ under 2, or under 5 if that zero is sharp. The strongest peak of energy loss can lie far higher. Over 8 eV ε₁ often grazes zero, so the plasmon can be many eV wide, and another zero could have counted. Its energy hasn't been tested against measurement."], "structure": {"cell": {"a": 3.221, "b": 17.093, "c": 4.579}, "sites": [["Hf", "4c", 0, 0.1062, 0.25], ["Zr", "4c", 0, 0.2879, 0.25], ["Au", "4c", 0, 0.4544, 0.25], ["N", "4c", 0, 0.6947, 0.25]], "relaxed_in": "r²SCAN", "starting_structure": "a calculated one from the Open Quantum Materials Database"}, "values": {"unscreened_plasma_energy_of_free_electrons_eV": 3.26, "least_unscreened_plasma_energy_over_polarisations_eV": 2.51, "polarisation_of_plasmon_and_onset": "along a", "lowest_plasmon_eV": 15.06, "interband_onset_eV": null, "reflectance_percent": {"450 nm": 46, "550 nm": 54, "633 nm": 57, "650 nm": 57}, "permittivity_at_633_nm": {"ε1": -0.3, "ε2": 23}, "interband_ε2": {"0.5 eV": 39, "0.75 eV": 35, "1 eV": 29, "1.25 eV": 27, "1.5 eV": 28, "2 eV": 22, "3 eV": 11, "5 eV": 8.8}, "plasmonic_quality_−ε1/ε2_at_633_nm": 0.01, "colour_CIELAB": {"L*": 79, "a*": -2, "b*": 8, "C*": 8}, "sunlight_absorbed_by_an_opaque_piece_percent": 45, "daylight_through_a_10_nm_film_percent": 23, "width_of_hyperbolic_range_eV": 0.0, "absorption_of_a_small_sphere_in_water_um2_per_um3": {"400 to 700 nm": 17, "700 to 1350 nm": 4.4}, "mean_interband_ε2_from_800_to_2500_nm": 31}, "ground_state": {"method": "r²SCAN", "program": "dft", "energy_above_hull_meV_per_atom": 8, "magnetic_order": "none"}, "notes_on_the_results": {"notes": ["The free electrons' plasma energy is 3.26 eV (3.9 along a, 2.5 along b and 3.2 along c). The plasmon is given for light polarised along a, where the crystal conducts best. That polarisation's ε₁ first rises through zero at 0.65 eV, but with an ε₂ of 44 that is too damped to count as a plasmon. The lowest zero that is sharp, or has little loss, is the plasmon at 15.06 eV.", "Up to 8 eV, the mean ε₂ of the transitions between bands has a local peak of 9.1 at 4.9 eV. For light polarised along a, the ε₂ of the transitions between bands is already over 1 at 0.3 eV, the lowest energy that is looked at, so no onset is given. A clear window, in which it stays under 1 just above the plasmon, is looked for only where the plasmon lies under 5 eV.", "At 633 nm, by axis, ε is −4.1 + 20i along a, 5.1 + 29i along b and −1.9 + 21i along c.", "Between 0.5 and 5 eV, a small sphere of it in water absorbs with its most prominent peak at 4.28 eV, where its cross-section for each volume is 50 μm² per μm³ and ε is −0.67 + 6.5i for the polarisation that absorbs most. The sphere's plasmon needs ε₁ near −3.5 and a small ε₂.", "From 6.50 eV to 7.39 eV, ε₁ is negative for one polarisation and positive for another, and that is the widest of several such stretches. But to count as hyperbolic it has to be larger in size than ε₂ in both, and no such range is 0.05 eV wide. Within that stretch it comes nearest at 6.64 eV, where ε is −0.97 + 7.6i along a, 1.7 + 7.2i along b and 0.59 + 7.2i along c."]}, "run_times": {"this_property": ["r²SCAN single point with independent-particle optics (8 atoms, 450 k-points, 59 empty bands): 25 min on 4 vCPUs (AMD EPYC)."]}}